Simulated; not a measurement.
{"material": "PbZrO₃/LaScO₃ on Sr₀.₅Pb₀.₅ZrO₃(001)", "family": "junctions of perovskite oxides", "design": {"substrate": "Sr0.5Pb0.5ZrO3", "face": "001", "first": "PbZrO3", "second": "LaScO3"}, "junction": "PbZrO₃/LaScO₃ on Sr₀.₅Pb₀.₅ZrO₃(001)", "structure": "perovskite", "substrate": "Sr₀.₅Pb₀.₅ZrO₃", "face": "(001)", "method": {"program": "dft", "version": "0.2.0 for most permittivities and relaxations of superlattices", "settings": "PAW at 520 eV. Each layer is relaxed in r²SCAN as a strained bulk crystal. Its band edges are those of a dielectric-dependent hybrid, which is PBE0 with its share of exact exchange set once to the inverse of the layer's electronic permittivity in r²SCAN. r²SCAN adds the shifts from a finer k-mesh and from spin–orbit coupling. The potentials at the atoms of an r²SCAN superlattice line up the two layers, whose middles are held while the interfaces relax, and the barriers are the mean of its two interfaces'."}, "check_against_measurements": {"summary": "The barrier for holes was compared with five measured junctions (Schafranek et al., 2011; Treske et al., 2015; Baniecki et al., 2017; Kim et al., 2019; Hoffmann et al., 2026), which are too few for a verdict. Two of the five are photoemission values that their authors think 0.3 and 0.4 eV too small, and two more junctions were left out since laboratories disagree. Its mean error was 0.58 eV in a value, more than the measured values' mean size of 0.34 eV, and 0.43 eV in a change between two junctions, which beats predicting no change (0.73 eV) only through one of the five. Two barriers calculated as 1.1 eV were measured as 0.16 and 0.30 eV, and one calculated as −0.54 eV as 0.15 eV. HSE06, which hadn't been chosen beforehand, did better on the same five, with 0.37 eV in a value and 0.16 eV in a change. The barrier for electrons did worse than predicting no change, with a mean error of 1.2 eV on six junctions, whose values were derived from valence offsets and gaps, or from tunnelling fits that their authors call underestimates (Kim et al., 2017 and 2019; Cho et al., 2021). Alloys and the gaps are unchecked.", "properties": {"barrier for holes": {"bar": "missed, with too few cases, an error in a change of 0.43 eV, against a bar of 0.35 and 0.73 for predicting no change, and an error in a value of 0.58 eV, against a bar of 0.17", "least_change_taken_as_resolved": "0.75 eV"}}, "failed": {"barrier for electrons": "an error in a change of 0.83 eV, against a bar of 0.13 and 0.27 for predicting no change"}}, "warnings": "An alloy is one small ordered cell, the interfaces are undoped, and the atoms don't vibrate. Whether a layer could be grown, or would relax its strain, separate or take another structure, is untested. Each bulk layer keeps a centre of inversion, so a ferroelectric is calculated unpolarised. The superlattice's free planes can polarise. In five junctions with a titanate, barring their moves in the plane changed the r²SCAN line-up by up to 0.05 eV. Relaxed in the DFT code's r²SCAN, eleven alloys' lattice constants lay from 0.1% below to 0.8% above the interpolated ones, so an alloy's strains can be out by that much. Two B cations in equal amounts are in rock-salt order, whose gap may be far from a random alloy's. The layers share an AO plane at one interface and a BO₂ plane at the other, and the barriers are the mean of the two. Those planes leave no charge even where the cations' valences differ, so any electron gas is left out.", "definitions": "The barrier for electrons is the second layer's conduction edge less the first's, and that for holes is the first's valence edge less the second's. Of the four methods, the last is the result, and the only one that the check against measurements speaks of. The substrate only sets the lattice in the plane. Strain is positive under tension, against a lattice that in an alloy is interpolated linearly between calculated ones.", "barriers_from_the_first_layer_into_the_second_eV": {"r²SCAN": {"electrons": 0.747, "holes": 0.398}, "HSE06": {"electrons": 1.237, "holes": 0.641}, "dielectric-dependent hybrid": {"electrons": 1.331, "holes": 0.827}, "that hybrid with spin–orbit coupling": {"electrons": 1.671, "holes": 0.803}}, "calculated_alignment": "straddling (type I)", "layers": [{"material": "PbZrO₃", "is_an_ordered_model_of_an_alloy": false, "strains_along_the_cell_vectors_in_the_plane_percent": [-0.29, -0.29], "principal_strains_in_the_plane_percent": [-0.29, -0.29], "strain_along_the_growth_percent": 0.2, "mean_bonds_A": {"Zr–O": 2.106}, "mean_B_O_B_angles_degrees": {"in the plane": 156.9, "across the plane": 157.8}, "electronic_permittivity_r2scan": 5.93, "share_of_exact_exchange": 0.169, "orbitals_of_the_edges_r2scan": {"valence": {"O 2p": 0.763, "Pb 6s": 0.228, "Pb 6p": 0.005}, "conduction": {"O 2s": 0.12, "O 2p": 0.05, "Zr 4s": 0.009, "Zr 5s": 0.011, "Zr 4d": 0.259, "Pb 6p": 0.55}}, "gap_eV": {"r²SCAN": 3.202, "HSE06": 3.798, "dielectric-dependent hybrid": 3.916, "that hybrid with spin–orbit coupling": 3.592}, "structure_before_relaxing_A": {"symbols": ["O", "O", "O", "O", "O", "O", "O", "O", "O", "O", "O", "O", "Zr", "Zr", "Zr", "Zr", "Pb", "Pb", "Pb", "Pb"], "cell": [[5.829, 0.0, 0.0], [0.0, 5.829, 0.0], [0.0, 0.0, 8.281458]], "positions": [[1.311525, 1.602975, -0.207049], [4.226025, 1.311525, 0.207049], [1.602975, 4.517475, -0.207049], [4.517475, 4.226025, 0.207049], [0.291433, 0.0, 2.070364], [2.623067, 2.9145, 2.070364], [1.311525, 1.602975, 4.347778], [4.226025, 1.311525, 3.93368], [1.602975, 4.517475, 4.347778], [4.517475, 4.226025, 3.93368], [-0.291433, 0.0, 6.211093], [3.205933, 2.9145, 6.211093], [0.0, 0.0, 0.0], [2.9145, 2.9145, 0.0], [0.0, 0.0, 4.140729], [2.9145, 2.9145, 4.140729], [2.9145, 0.0, 2.070364], [0.0, 2.9145, 2.070364], [2.9145, 0.0, 6.211093], [0.0, 2.9145, 6.211093]]}, "structure_after_relaxing_A": {"symbols": ["O", "O", "O", "O", "O", "O", "O", "O", "O", "O", "O", "O", "Zr", "Zr", "Zr", "Zr", "Pb", "Pb", "Pb", "Pb"], "cell": [[5.829, 0.0, 0.0], [0.0, 5.829, 0.0], [0.0, 0.0, 8.283255]], "positions": [[1.247882, 1.664662, 7.982946], [4.162382, 1.249838, 0.300309], [1.666618, 4.579162, 7.982946], [4.581118, 4.164338, 0.300309], [0.402222, 0.05079, 2.070814], [2.512278, 2.96529, 2.070814], [1.247882, 1.664662, 4.441936], [4.162382, 1.249838, 3.841318], [1.666618, 4.579162, 4.441936], [4.581118, 4.164338, 3.841318], [5.426778, -0.05079, 6.212441], [3.316722, 2.86371, 6.212441], [0.0, 0.0, -0.0], [2.9145, 2.9145, -0.0], [0.0, 0.0, 4.141627], [2.9145, 2.9145, 4.141627], [2.944594, -0.083922, 2.070814], [-0.030094, 2.830578, 2.070814], [2.884406, 0.083922, 6.212441], [0.030094, 2.998422, 6.212441]]}}, {"material": "LaScO₃", "is_an_ordered_model_of_an_alloy": false, "strains_along_the_cell_vectors_in_the_plane_percent": [1.67, 1.67], "principal_strains_in_the_plane_percent": [1.67, 1.67], "strain_along_the_growth_percent": -1.4, "mean_bonds_A": {"Sc–O": 2.121}, "mean_B_O_B_angles_degrees": {"in the plane": 149.7, "across the plane": 145.5}, "electronic_permittivity_r2scan": 4.63, "share_of_exact_exchange": 0.216, "orbitals_of_the_edges_r2scan": {"valence": {"O 2p": 0.976, "La 5p": 0.006, "La 5d": 0.01}, "conduction": {"O 2p": 0.02, "Sc 3d": 0.629, "La 5d": 0.094, "La 4f": 0.256}}, "gap_eV": {"r²SCAN": 4.346, "HSE06": 5.677, "dielectric-dependent hybrid": 6.074, "that hybrid with spin–orbit coupling": 6.066}, "structure_before_relaxing_A": {"symbols": ["O", "O", "O", "O", "O", "O", "O", "O", "O", "O", "O", "O", "Sc", "Sc", "Sc", "Sc", "La", "La", "La", "La"], "cell": [[5.829, 0.0, 0.0], [0.0, 5.829, 0.0], [0.0, 0.0, 8.026624]], "positions": [[1.311525, 1.602975, -0.200683], [4.226025, 1.311525, 0.200683], [1.602975, 4.517475, -0.200683], [4.517475, 4.226025, 0.200683], [0.291425, 0.0, 2.006656], [2.623075, 2.9145, 2.006656], [1.311525, 1.602975, 4.213994], [4.226025, 1.311525, 3.812629], [1.602975, 4.517475, 4.213994], [4.517475, 4.226025, 3.812629], [-0.291425, 0.0, 6.019968], [3.205925, 2.9145, 6.019968], [0.0, 0.0, 0.0], [2.9145, 2.9145, 0.0], [0.0, 0.0, 4.013312], [2.9145, 2.9145, 4.013312], [2.9145, 0.0, 2.006656], [0.0, 2.9145, 2.006656], [2.9145, 0.0, 6.019968], [0.0, 2.9145, 6.019968]]}, "structure_after_relaxing_A": {"symbols": ["O", "O", "O", "O", "O", "O", "O", "O", "O", "O", "O", "O", "Sc", "Sc", "Sc", "Sc", "La", "La", "La", "La"], "cell": [[5.829, 0.0, 0.0], [0.0, 5.829, 0.0], [0.0, 0.0, 7.993302]], "positions": [[1.201143, 1.724147, 7.576118], [4.115643, 1.190353, 0.417184], [1.713357, 4.638647, 7.576118], [4.627857, 4.104853, 0.417184], [0.588472, 0.199642, 1.998326], [2.326028, 3.114142, 1.998326], [1.201143, 1.724147, 4.413835], [4.115643, 1.190353, 3.579467], [1.713357, 4.638647, 4.413835], [4.627857, 4.104853, 3.579467], [5.240528, -0.199642, 5.994977], [3.502972, 2.714858, 5.994977], [0.0, 0.0, 0.0], [2.9145, 2.9145, 0.0], [0.0, -0.0, 3.996651], [2.9145, 2.9145, 3.996651], [2.962412, -0.245001, 1.998326], [-0.047912, 2.669499, 1.998326], [2.866588, 0.245001, 5.994977], [0.047912, 3.159501, 5.994977]]}}], "superlattice": {"thicknesses_A": {"LaScO₃": 22.0, "PbZrO₃": 26.9}, "atoms_held": [1, 3, 6, 8, 11, 14, 17, 20, 23, 26, 29, 31, 34, 36, 39, 42, 45, 48, 51, 53, 56, 59, 63, 66, 70, 73, 76, 79, 82, 85, 89, 92, 95, 98, 102, 105, 108, 111, 115, 118], "structure_before_relaxing_A": {"symbols": ["O", "O", "O", "O", "O", "O", "O", "O", "O", "O", "O", "O", "O", "O", "O", "O", "O", "O", "O", "O", "O", "O", "O", "O", "O", "O", "O", "O", "O", "O", "O", "O", "O", "Sc", "Sc", "Sc", "Sc", "Sc", "Sc", "Sc", "Sc", "Sc", "Sc", "Sc", "La", "La", "La", "La", "La", "La", "La", "La", "La", "La", "La", "O", "O", "O", "O", "O", "O", "O", "O", "O", "O", "O", "O", "O", "O", "O", "O", "O", "O", "O", "O", "O", "O", "O", "O", "O", "O", "O", "O", "O", "O", "O", "O", "O", "O", "O", "O", "O", "O", "O", "Zr", "Zr", "Zr", "Zr", "Zr", "Zr", "Zr", "Zr", "Zr", "Zr", "Zr", "Zr", "Zr", "Pb", "Pb", "Pb", "Pb", "Pb", "Pb", "Pb", "Pb", "Pb", "Pb", "Pb", "Pb", "Pb"], "cell": [[5.829, 0.0, 0.0], [0.0, 5.829, 0.0], [0.0, 0.0, 48.902159]], "positions": [[1.201143, 1.724147, 48.484975], [1.201143, 1.724147, 7.576118], [1.201143, 1.724147, 15.56942], [4.115643, 1.190353, 8.410486], [4.115643, 1.190353, 16.403788], [1.713357, 4.638647, 48.484975], [1.713357, 4.638647, 7.576118], [1.713357, 4.638647, 15.56942], [4.627857, 4.104853, 8.410486], [4.627857, 4.104853, 16.403788], [0.588472, 0.199642, 1.998326], [0.588472, 0.199642, 9.991628], [0.588472, 0.199642, 17.98493], [2.326028, 3.114142, 1.998326], [2.326028, 3.114142, 9.991628], [2.326028, 3.114142, 17.98493], [1.201143, 1.724147, 4.413835], [1.201143, 1.724147, 12.407137], [1.201143, 1.724147, 20.400439], [4.115643, 1.190353, 3.579467], [4.115643, 1.190353, 11.572769], [4.115643, 1.190353, 19.566071], [1.713357, 4.638647, 4.413835], [1.713357, 4.638647, 12.407137], [1.713357, 4.638647, 20.400439], [4.627857, 4.104853, 3.579467], [4.627857, 4.104853, 11.572769], [4.627857, 4.104853, 19.566071], [5.240528, 5.629358, 5.994977], [5.240528, 5.629358, 13.988279], [3.502972, 2.714858, 5.994977], [3.502972, 2.714858, 13.988279], [3.502972, 2.714858, 21.981581], [-0.0, 0.0, -0.0], [-0.0, 0.0, 7.993302], [-0.0, 0.0, 15.986604], [2.9145, 2.9145, 7.993302], [2.9145, 2.9145, 15.986604], [-0.0, 0.0, 3.996651], [-0.0, 0.0, 11.989953], [-0.0, 0.0, 19.983255], [2.9145, 2.9145, 3.996651], [2.9145, 2.9145, 11.989953], [2.9145, 2.9145, 19.983255], [2.962412, 5.583999, 1.998326], [2.962412, 5.583999, 9.991628], [2.962412, 5.583999, 17.98493], [5.781088, 2.669499, 1.998326], [5.781088, 2.669499, 9.991628], [5.781088, 2.669499, 17.98493], [2.866588, 0.245001, 5.994977], [2.866588, 0.245001, 13.988279], [0.047912, 3.159501, 5.994977], [0.047912, 3.159501, 13.988279], [0.047912, 3.159501, 21.981581], [1.247882, 1.664662, 23.752085], [1.247882, 1.664662, 32.03534], [1.247882, 1.664662, 40.318595], [4.162382, 1.249838, 24.352703], [4.162382, 1.249838, 32.635958], [4.162382, 1.249838, 40.919213], [4.162382, 1.249838, 0.300309], [1.666618, 4.579162, 23.752085], [1.666618, 4.579162, 32.03534], [1.666618, 4.579162, 40.318595], [4.581118, 4.164338, 24.352703], [4.581118, 4.164338, 32.635958], [4.581118, 4.164338, 40.919213], [4.581118, 4.164338, 0.300309], [0.402222, 0.05079, 26.123208], [0.402222, 0.05079, 34.406463], [0.402222, 0.05079, 42.689718], [2.512278, 2.96529, 26.123208], [2.512278, 2.96529, 34.406463], [2.512278, 2.96529, 42.689718], [1.247882, 1.664662, 28.49433], [1.247882, 1.664662, 36.777585], [1.247882, 1.664662, 45.06084], [4.162382, 1.249838, 27.893712], [4.162382, 1.249838, 36.176967], [4.162382, 1.249838, 44.460222], [1.666618, 4.579162, 28.49433], [1.666618, 4.579162, 36.777585], [1.666618, 4.579162, 45.06084], [4.581118, 4.164338, 27.893712], [4.581118, 4.164338, 36.176967], [4.581118, 4.164338, 44.460222], [5.426778, 5.77821, 21.98158], [5.426778, 5.77821, 30.264835], [5.426778, 5.77821, 38.54809], [5.426778, 5.77821, 46.831345], [3.316722, 2.86371, 30.264835], [3.316722, 2.86371, 38.54809], [3.316722, 2.86371, 46.831345], [0.0, 0.0, 24.052394], [0.0, 0.0, 32.335649], [0.0, 0.0, 40.618904], [2.9145, 2.9145, 24.052394], [2.9145, 2.9145, 32.335649], [2.9145, 2.9145, 40.618904], [2.9145, 2.9145, 0.0], [0.0, 0.0, 28.194021], [0.0, 0.0, 36.477276], [0.0, 0.0, 44.760531], [2.9145, 2.9145, 28.194021], [2.9145, 2.9145, 36.477276], [2.9145, 2.9145, 44.760531], [2.944594, 5.745078, 26.123208], [2.944594, 5.745078, 34.406463], [2.944594, 5.745078, 42.689718], [5.798906, 2.830578, 26.123208], [5.798906, 2.830578, 34.406463], [5.798906, 2.830578, 42.689718], [2.884406, 0.083922, 21.98158], [2.884406, 0.083922, 30.264835], [2.884406, 0.083922, 38.54809], [2.884406, 0.083922, 46.831345], [0.030094, 2.998422, 30.264835], [0.030094, 2.998422, 38.54809], [0.030094, 2.998422, 46.831345]]}, "structure_after_relaxing_A": {"symbols": ["O", "O", "O", "O", "O", "O", "O", "O", "O", "O", "O", "O", "O", "O", "O", "O", "O", "O", "O", "O", "O", "O", "O", "O", "O", "O", "O", "O", "O", "O", "O", "O", "O", "Sc", "Sc", "Sc", "Sc", "Sc", "Sc", "Sc", "Sc", "Sc", "Sc", "Sc", "La", "La", "La", "La", "La", "La", "La", "La", "La", "La", "La", "O", "O", "O", "O", "O", "O", "O", "O", "O", "O", "O", "O", "O", "O", "O", "O", "O", "O", "O", "O", "O", "O", "O", "O", "O", "O", "O", "O", "O", "O", "O", "O", "O", "O", "O", "O", "O", "O", "O", "Zr", "Zr", "Zr", "Zr", "Zr", "Zr", "Zr", "Zr", "Zr", "Zr", "Zr", "Zr", "Zr", "Pb", "Pb", "Pb", "Pb", "Pb", "Pb", "Pb", "Pb", "Pb", "Pb", "Pb", "Pb", "Pb"], "cell": [[5.829, 0.0, 0.0], [0.0, 5.829, 0.0], [0.0, 0.0, 48.902159]], "positions": [[1.161794, 1.782409, 48.664721], [1.201143, 1.724147, 7.576118], [1.196038, 1.727494, 15.566791], [4.115643, 1.190353, 8.410486], [4.105248, 1.181291, 16.39457], [1.747555, 4.667441, 48.672531], [1.713357, 4.638647, 7.576118], [1.713104, 4.639831, 15.573672], [4.627857, 4.104853, 8.410486], [4.623524, 4.107938, 16.407137], [0.559421, 0.190518, 2.007281], [0.588472, 0.199642, 9.991628], [0.582894, 0.197867, 17.980941], [2.358368, 3.08934, 2.00069], [2.326028, 3.114142, 9.991628], [2.341945, 3.105962, 17.98207], [1.197412, 1.73175, 4.407731], [1.201143, 1.724147, 12.407137], [1.110257, 1.794331, 20.32181], [4.11109, 1.191798, 3.592342], [4.115643, 1.190353, 11.572769], [4.125534, 1.221839, 19.539421], [1.72291, 4.644829, 4.397061], [1.713357, 4.638647, 12.407137], [1.648933, 4.588355, 20.324767], [4.626839, 4.101413, 3.598769], [4.627857, 4.104853, 11.572769], [4.606027, 4.122841, 19.603326], [5.241582, 5.627996, 5.998175], [5.240528, 5.629358, 13.988279], [3.502614, 2.713763, 5.999779], [3.502972, 2.714858, 13.988279], [3.446808, 2.939065, 22.027792], [0.013535, -0.013426, -0.026035], [0.0, 0.0, 7.993302], [-0.004975, 0.005134, 15.98643], [2.9145, 2.9145, 7.993302], [2.915935, 2.90868, 15.986385], [-0.007409, 0.000419, 3.996199], [0.0, 0.0, 11.989953], [-0.010155, 0.023807, 19.968703], [2.924998, 2.91441, 4.015454], [2.9145, 2.9145, 11.989953], [2.892294, 2.865156, 19.981445], [2.941798, 5.586626, 2.010028], [2.962412, 5.583999, 9.991628], [2.957069, 5.567216, 17.982996], [5.783768, 2.668404, 2.002071], [5.781088, 2.669499, 9.991628], [5.785258, 2.685513, 17.997418], [2.868398, 0.242541, 5.998176], [2.866588, 0.245001, 13.988279], [0.047925, 3.159918, 5.997134], [0.047912, 3.159501, 13.988279], [0.024821, 3.177486, 21.918915], [1.191052, 1.712433, 23.672352], [1.247882, 1.664662, 32.03534], [1.255203, 1.659965, 40.327539], [4.15043, 1.260189, 24.388607], [4.162382, 1.249838, 32.635958], [4.161074, 1.253542, 40.900721], [4.161525, 1.289614, 0.450975], [1.568774, 4.505777, 23.655089], [1.666618, 4.579162, 32.03534], [1.666878, 4.580185, 40.305171], [4.567144, 4.167318, 24.340443], [4.581118, 4.164338, 32.635958], [4.574674, 4.169136, 40.897035], [4.547464, 4.181059, 0.465753], [0.407568, -0.125604, 26.11847], [0.402222, 0.05079, 34.406463], [0.398724, -0.112414, 42.686993], [2.531722, 3.056937, 26.12079], [2.512278, 2.96529, 34.406463], [2.538782, 3.070115, 42.68611], [1.266102, 1.650271, 28.48078], [1.247882, 1.664662, 36.777585], [1.242193, 1.680721, 45.024067], [4.164733, 1.254988, 27.914751], [4.162382, 1.249838, 36.176967], [4.177796, 1.279556, 44.485161], [1.655941, 4.572327, 28.508466], [1.666618, 4.579162, 36.777585], [1.660208, 4.578684, 45.055746], [4.558248, 4.191169, 27.885359], [4.581118, 4.164338, 36.176967], [4.55677, 4.190252, 44.442285], [5.389556, 5.647125, 22.030918], [5.442078, 5.715489, 30.260754], [5.426778, 5.77821, 38.54809], [5.450785, 5.678489, 46.822868], [3.32215, 2.949879, 30.264639], [3.316722, 2.86371, 38.54809], [3.305635, 3.07578, 46.827463], [-0.021018, 0.067191, 24.048705], [0.0, 0.0, 32.335649], [-0.006815, 0.026059, 40.622139], [2.908958, 2.896783, 24.034332], [2.9145, 2.9145, 32.335649], [2.915733, 2.903199, 40.605917], [2.892722, 2.866313, -0.039962], [0.003391, 0.037294, 28.191757], [0.0, 0.0, 36.477276], [-0.012084, 0.036182, 44.780065], [2.909054, 2.897373, 28.194819], [2.9145, 2.9145, 36.477276], [2.912207, 2.877248, 44.74069], [2.955727, 5.682328, 26.161249], [2.944594, 5.745078, 34.406463], [2.905824, 5.654418, 42.685559], [5.784951, 3.04397, 26.107338], [5.798906, 2.830578, 34.406463], [5.783806, 3.008869, 42.693545], [2.846356, 0.008077, 21.903998], [2.875048, 0.00709, 30.261595], [2.884406, 0.083922, 38.54809], [2.883522, -0.137643, 46.825317], [0.016203, 3.055214, 30.272451], [0.030094, 2.998422, 38.54809], [0.032142, 3.064333, 46.810335]]}}, "run_times": ["r²SCAN relaxation of a strained layer in the DFT code, 4 runs (20 atoms): 31 to 62 s each on 16 vCPUs (AMD EPYC, Intel Xeon).", "r²SCAN bands and permittivity of a strained layer in the DFT code, 2 runs (20 atoms): 54 to 58 s each on 16 vCPUs (AMD EPYC).", "r²SCAN, HSE06, dielectric-dependent hybrid and spin–orbit levels of a strained layer in the DFT code, 2 runs (20 atoms): 163 to 180 s each on 16 vCPUs (AMD EPYC, Intel Xeon).", "r²SCAN relaxation of the superlattice (120 atoms): 468 s on 16 vCPUs (Intel Xeon)."]}